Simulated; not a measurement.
{"formula": "GdMg3", "space_group": "Fm-3m", "property": "orbital make-up of the electronic states", "method": {"name": "r²SCAN, with Löwdin's projections of the states", "program": "our DFT code", "known_error": "In our tests on 61 crystals, our DFT code and VASP agreed within 0.05 eV on a centre and 1 point on a share nine times in ten, but another choice of orbitals often changes a share by 10 to 60% of itself, and typically moves a centre by 0.1 eV, or by 0.3 for an early metal's d and 0.7 for a metal's p."}, "notes": ["Our DFT code projects the states on free atoms' orbitals, made orthogonal by Löwdin's method, and our own script averages over energy, so counts and shares are approximate.", "A shell's centre is the mean energy of the middle 80% of its filled states, over all its element's atoms, and its marks are the means around their 10% and 90% points. Its count includes its share of the bonds, so a formally empty shell has one too.", "r²SCAN puts Gd's filled 4f states about 3 eV too high, and its empty ones too low.", "Energies are from the Fermi level, and states are counted down to −12 eV, or −17 for Gd 5d. A shell may have gaps between its marks, so its centre is a mean and needn't be a level. Weight in a distant band can pull a mark far out, and the centre too.", "Densities of states are of both spins, and are converged to about 5%, except beside narrow peaks and in dips. Those at the Fermi level are averaged over about 0.1 eV, so beside a steep edge they take in its tail.", "The d shell of Gd is wide enough to take in part of the neighbours' states, so its weight in the filled states and at the Fermi level can be too high.", "These states are calculated without spin–orbit coupling, which would split Gd 4f.", "The remaining notes are on the crystal's structure and ground state.", "A real form can lie above another if it is made at high pressure or temperature. DFT can also misrank two forms, as r²SCAN puts rutile above anatase, and hcp Co above bcc.", "r²SCAN can choose the wrong magnetic order in a metal."], "caution": "Some of these results are doubtful; see the notes after them.", "structure": {"cell": {"a": 7.333}, "sites": [["Gd", "4a", 0, 0, 0], ["Mg", "4b", 0.5, 0.5, 0.5], ["Mg", "8c", 0.25, 0.25, 0.25]], "relaxed_in": "r²SCAN", "starting_structure": "a measured one from the Crystallography Open Database"}, "values": {"filled_shells": {"Gd 5d": {"electrons_per_atom": 3.3, "centre_eV": -1.47, "lower_mark_eV": -3.2, "upper_mark_eV": -0.4}, "Gd 4f": {"electrons_per_atom": 7.0, "centre_eV": -5.82, "lower_mark_eV": -5.9, "upper_mark_eV": -5.8}}, "states_at_the_fermi_level_per_eV_per_atom": 0.36, "mean_states_per_eV_per_atom_in_ranges_from_the_fermi_level": {"−1.5 to 0 eV": 0.57, "−0.3 to 0 eV": 0.31, "0 to 0.3 eV": 0.41, "0 to 1.5 eV": 1.61}, "shares_at_the_fermi_level_percent": {"Gd 5d": 58, "Gd 4f": 2, "the rest": 40}, "states_at_the_fermi_level_per_eV_per_atom_of_its_element": {"Gd 5d": 0.83, "Gd 4f": 0.034}}, "ground_state": {"method": "r²SCAN", "program": "our DFT code", "energy_above_hull_meV_per_atom": 17, "magnetic_order": "antiferromagnetic"}, "notes_on_the_results": {"notes": ["Within 1.5 eV of the Fermi level the density of states, per eV and atom and averaged over about 0.1 eV, is highest (7.23) at +1.35 eV. It stays above half of that from +1.23 to +1.48 eV. Within 1.5 eV of the Fermi level it is lowest (0.28) at +0.60 eV.", "The rest of the states lies in shells that aren't named, such as most elements' outer s, or in no orbital, as between the atoms. At the Fermi level it is so large that the named shells are a poor description. Most metals' empty p shells aren't projected on, so their neighbours' counts and shares take in part of that weight.", "The remaining notes are on the crystal's structure and ground state.", "The crystal lies 17 meV per atom above another structure of this formula, one built by analogy with a form of TmMg₃, in space group Pm-3m.", "In its magnetic order, a distortion strains the crystal by up to 0.3%, which is averaged out in the structure that is given."]}, "run_times": {"this_property": ["Our DFT code, r²SCAN single point with density of states (8 atoms, 8×8×8 k-mesh, 15×15×15 k-mesh for the density of states, spin-polarised): 27 s on 16 vCPUs (AMD EPYC)."]}}